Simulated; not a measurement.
{"formula": "ZnTe", "space_group": "F-43m", "property": "point defect", "of": {"defect": "H on Te's site"}, "method": {"name": "DD-RSH-CAM supercell at one k-point, with the atoms relaxed from where r²SCAN+rVV10 left them after a search in PBEsol, and corrected for its size, with r²SCAN+rVV10's changes of energy in a larger supercell of 128 atoms", "program": "VASP 6.6.1, with our DFT code for the band gap and the permittivities, and pydefect 0.10.1 for the correction", "known_error": "This sort of defect wasn't checked systematically, but donors' levels deeper than 0.1 eV were 0.4 eV from measured ones on average, and anion vacancies' 0.2 eV; those tests had no larger supercell and no relaxation in the hybrid. This method failed a later check on impurities of many sorts, though it would have passed without the cases in Ge. It missed 6 of 24 measured levels, and we allowed at most a fifth. With each missed one put at a band edge, it was off by 19% of the gap on average, and a guess of mid-gap by 28%. That leaves out 82 more, which it hadn't settled or hadn't been run for. Of the 17 in hosts other than Ge it missed 3, and was off by 14%, against that guess's 25%."}, "notes": ["Charges from +1 to −3 were calculated, in a supercell of 54 atoms whose images lie 12.9 Å apart. There, at one mean-value k-point, away from Γ, VASP relaxed 23 defect structures with PBEsol, and then, with r²SCAN+rVV10, the best at each charge that the defect held. A relaxation stops, often at its first step in the second functional, once it is predicted to gain under 4 meV more in the first or 8 meV in the second, and that gain is counted. One that runs out of steps may have up to 50 meV left. The size correction (after Kumagai and Oba) uses a static permittivity of 10.3.", "Only the nearest neighbours are listed, so longer bonds may be left out.", "The remaining notes are on the crystal's structure and ground state.", "The gap in r²SCAN+rVV10 is typically 20 to 30% too narrow, by our tests.", "With spin–orbit coupling a gap in r²SCAN+rVV10 is usually too narrow, so it needn't be nearer the real one than the gap without."], "caution": "Some of these results are doubtful; see the notes after them.", "values": {"host_band_gap_eV": 2.8, "stable_charges": [1, -1, -2, -3], "transition_levels": [{"charges": "+1/-1", "above_valence_band_eV": 1.68, "below_conduction_band_eV": 1.12}, {"charges": "-1/-2", "above_valence_band_eV": 2.35, "below_conduction_band_eV": 0.45}, {"charges": "-2/-3", "above_valence_band_eV": 2.75, "below_conduction_band_eV": 0.05}]}, "structure": {"cell": {"a": 6.082}, "sites": [["Zn", "4a", 0, 0, 0], ["Te", "4c", 0.25, 0.25, 0.25]], "relaxed_in": "r²SCAN+rVV10", "starting_structure": "a measured one from the Crystallography Open Database"}, "ground_state": {"method": "r²SCAN+rVV10", "program": "our DFT code", "energy_above_hull_meV_per_atom": 0, "magnetic_order": "none"}, "notes_on_the_results": {"notes": ["VASP then relaxed the perfect cell and five of the defect's structures in DD-RSH-CAM, on the same lattice but without dispersion forces. The perfect cell's atoms hardly moved. The valence-band top is the perfect cell's highest level, moved by r²SCAN's step from its k-point to the true top, and the gap of 2.8 eV is DD-RSH-CAM's by our DFT code. These values leave out spin–orbit coupling, which narrows the ground state's gap by 0.28 eV. DD-RSH-CAM's share of exact exchange falls from 100% at short range to 13% at long range, which is the inverse of the crystal's electronic permittivity, and is half way between at 0.4 Å.", "With r²SCAN+rVV10, VASP also relaxed the states that are stable or nearly so in a larger supercell, of 128 atoms whose images lie 17.2 Å apart, and corrected them likewise. That changed their energies by −0.02 eV at +1, +0.05 eV at 0, +0.17 eV at −1, +0.15 eV at −2 and +0.20 eV at −3. DD-RSH-CAM wasn't run in that cell, and its energies at those charges are given the same changes.", "As the Fermi level rises through the gap, the defect's charge goes from +1 to −1, then −2, then −3. (+1/−1) lies 1.68 eV above the valence-band top and 1.12 eV below the conduction-band bottom. It takes more than one electron at once (negative U), and there the charge 0 lies 0.34 eV higher. (−1/−2) lies 2.35 eV above the valence-band top and 0.45 eV below the conduction-band bottom. (−2/−3) lies 2.75 eV above the valence-band top and 0.05 eV below the conduction-band bottom.", "Counting from the valence-band top, the study from r²SCAN+rVV10's energies, in HSE06's gap of 2.3 eV, has (+1/−1) at 1.28 eV; (−1/−2) at 1.73 eV; (−2/−3) at 2.30 eV. That puts (+1/−1) 1.04 eV, (−1/−2) 0.59 eV and (−2/−3) 0.02 eV below HSE06's conduction-band bottom.", "At a charge of +1, it has 2 Zn at 1.81 Å, where Te had 4 Zn at 2.63 Å (of which 2 Zn are now 3.84 Å away), and lies 0.9 Å off the site. At a charge of −1, it has 2 Zn at 1.66 to 1.76 Å, where Te had 4 Zn at 2.63 Å (of which 2 Zn are now 3.59 to 3.67 Å away), and lies 1.4 Å off the site, and one Zn atom has moved 1.7 Å towards the defect's site. At a charge of −2, with one unpaired electron and 58% of the atoms' spin on three Zn, it has 2 Zn at 1.64 to 1.68 Å, where Te had 4 Zn at 2.63 Å (of which 2 Zn are now 3.29 to 3.84 Å away), and lies 1.6 Å off the site, and one Zn atom has moved 2.7 Å towards the defect's site. At a charge of −3, it has 3 Zn at 1.69 to 2.59 Å, where Te had 4 Zn at 2.63 Å (of which 1 Zn is now 3.79 Å away), and lies 1.6 Å off the site, and one Zn atom has moved 2.7 Å towards the defect's site.", "The defect's own relaxation in DD-RSH-CAM gained 0.02 eV at +1, 0.03 eV at 0, 0.07 eV at −1, 0.08 eV at −2 and 0.09 eV at −3.", "The following capture's numbers are only for information, and aren't settled, since one of its two states isn't counted as stable. At a charge of 0 the defect can capture an electron from the conduction-band bottom, which frees 1.46 eV. The atoms then rearrange, by 9.8 amu^½ Å in mass-weighted distance, and give 1.11 eV to phonons, so the emission peaks at 0.35 eV. Of that relaxation, 0.07 eV is the correction for the cell's size, mostly for the ions' polarisation beyond it. The motion and its forces are only those within the cell. An atom moves by 1.5 Å or more, so that distance is too long if a like site lies nearer. By the forces that set off that motion, the phonons' mean energy is 36 meV, and so the Huang–Rhys factor is 31. That makes the band 0.47 eV wide at half its height in the cold, and 0.61 eV at 300 K. The two states' parabolas cross 0.03 eV up, which is the classical barrier to capture without light. Any error in DD-RSH-CAM's gap passes into these energies. This capture is at the level (0/−1), 1.34 eV above the valence-band top and 1.46 eV below the conduction-band bottom. That isn't among the levels above, since the state at a charge of 0 misses being stable by 0.34 eV where it comes nearest. In that state, with one unpaired electron and 34% of the atoms' spin on one Zn, it has 2 Zn at 1.75 to 1.79 Å, where Te had 4 Zn at 2.63 Å (of which 2 Zn are now 3.08 to 3.70 Å away), and lies 0.9 Å off the site.", "That near the conduction-band bottom, and at so high a charge, (−2/−3) may not lie in the gap at all, given the error of the correction for the cell's size.", "The functionals r²SCAN+rVV10, HSE06 and DD-RSH-CAM agree that this defect can turn positive (a donor level) or negative (an acceptor level), but not on its charges: in r²SCAN+rVV10 and DD-RSH-CAM it is stable at a charge of +1, −1, −2 and −3; in HSE06 at +1, −1 and −2. A level counts here however deep it is, and needn't dope the crystal. Of the levels that can be compared, (−1/−2) differs most: r²SCAN+rVV10, HSE06 and DD-RSH-CAM put it 75%, 86% and 84% of the way up their gaps, and differ by 11% of the gap. These results aren't independent: each hybrid starts from r²SCAN+rVV10's structures and spins and tries no other charge, and r²SCAN+rVV10 takes HSE06's band edges."]}, "run_times": {"this_property": ["Our DFT code, r²SCAN DFPT permittivity and Born charges with their ground state (2 atoms, 7×7×7 k-mesh, further k-points of its own for the field's response): 11 s on 4 vCPUs (AMD EPYC).", "Our DFT code, RPA@r²SCAN dielectric matrix at one q-point with its ground state (2 atoms, 2×2×2 k-mesh, 505 empty bands, 150 eV screening cutoff): 3 s on 4 vCPUs (AMD EPYC).", "Our DFT code, DD-RSH-CAM single point (2 atoms, 6×6×6 k-mesh): 6 s on 16 vCPUs (AMD EPYC).", "Our DFT code, DD-RSH-CAM's screened stand-in single point with band energies (2 atoms, 6×6×6 k-mesh, bands at 3 k-points): 15 s on 16 vCPUs (AMD EPYC).", "Our DFT code, r²SCAN single point, 2 runs (2 atoms): 4 s (6×6×6 k-mesh) and 5 s (9×9×9 k-mesh) on 4 vCPUs (AMD EPYC).", "Our DFT code, r²SCAN single point with band energies, 3 runs (2 atoms): from 3 s (6×6×6 k-mesh, bands at 9 k-points) to 4 s (6×6×6 k-mesh, bands at 45 k-points) on 4 vCPUs (AMD EPYC), summing to 10 s.", "Our DFT code, HSE06 single point with band energies (2 atoms, 6×6×6 k-mesh, bands at 3 k-points): 14 s on 16 vCPUs (AMD EPYC).", "Our DFT code, r²SCAN DFPT Γ-point phonons, permittivity and Born charges with their ground state (2 atoms, 7×7×7 k-mesh, further k-points of its own for the field's response): 13 s on 4 vCPUs (AMD EPYC).", "pydefect, finite-size charge corrections, 40 runs: 1 to 5 s each on 4 vCPUs, summing to 92 s.", "Its runs, timed or not, include those on the perfect crystal, and the semilocal search for the defect's structures."]}}